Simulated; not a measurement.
{"formula": "B4C", "space_group": "Cm", "property": "point defect", "of": {"defect": "Al on C's site", "site": ["C", "2a", 0.8176, 0, 0.701]}, "method": {"name": "r²SCAN supercell at one k-point, searched from several starting structures in PBEsol, corrected for its size, and set against HSE06's band edges, with the energies of the states that are stable or nearly so from a larger supercell of 315 atoms", "program": "VASP 6.6.1, with our DFT code for the band edges and the permittivity, and pydefect 0.10.1 for the correction", "known_error": "Twenty-four acceptors' levels were 0.26 eV from measured ones on average, and mostly too deep; formation energies were 0.5 eV off for Schottky and Frenkel pairs, nearly all in halides, and a like calculation of neutral oxygen vacancies was 0.8 eV off; those tests had no larger supercell, with which 21 acceptors' error fell from 0.22 to 0.16 eV."}, "notes": ["Only the nearest neighbours are listed, so longer bonds may be left out. An element's sites are numbered in the order in which the structure lists them. HSE06 often makes so wide a gap too narrow, by a few tenths of an eV or, in the widest, by over 2 eV, so levels may lie further from one edge or both than is given, and one just inside the true gap may be missed. The edges' error also passes into the formation energies of charged states, and of those with a shallow or localised carrier.", "The remaining notes are on the crystal's structure and ground state.", "The gap in r²SCAN is typically 20 to 30% too narrow, by our tests."], "caution": "Some of these results are doubtful; see the notes after them.", "values": {"host_band_gap_eV": 3.8, "stable_charges": [1, 0], "transition_levels": [{"charges": "+1/0", "above_valence_band_eV": 2.16, "below_conduction_band_eV": 1.64}], "formation_energy_with_fermi_level_at_valence_band_top_eV": {"+1": 0.43, "0": 2.59}, "formation_energy_with_fermi_level_in_mid_gap_eV": 2.33, "growth_for_these_energies": {"favours_the_defect": "most", "chemical_potentials_from_elements_at_0_K_eV": {"Al": -0.16, "C": -0.45}, "in_equilibrium_with": ["solid AlB₁₂C₂ (structure by analogy)"]}, "unpaired_electrons": {"+1": 0, "0": 1}}, "structure": {"cell": {"a": 8.753, "b": 5.594, "c": 5.045, "beta": 118.8}, "sites": [["B", "2a", 0, 0, 0], ["B", "2a", 0.1853, 0, 0.6569], ["B", "2a", 0.3835, 0, 0.6313], ["B", "2a", 0.694, 0, 0.8085], ["B", "4b", 0.0249, 0.1625, 0.324], ["B", "4b", 0.1327, 0.2567, 0.1186], ["B", "4b", 0.251, 0.2543, 0.5142], ["B", "4b", 0.3567, 0.161, 0.3041], ["C", "2a", 0.1965, 0, 0.9945], ["C", "2a", 0.5729, 0, 0.9234], ["C", "2a", 0.8176, 0, 0.701]], "relaxed_in": "r²SCAN", "starting_structure": "a calculated one from the Alexandria database"}, "ground_state": {"method": "r²SCAN", "program": "our DFT code", "energy_above_hull_meV_per_atom": 0, "magnetic_order": "none"}, "notes_on_the_results": {"notes": ["Charges from +3 to −1 were calculated, in a supercell of 120 atoms whose images lie 10.1 Å apart. There, at one mean-value k-point, away from Γ, VASP relaxed 78 defect structures with PBEsol, and then, with r²SCAN, the best at each charge that the defect held. A relaxation stops, often at its first step in the second functional, once it is predicted to gain under 4 meV more in the first or 8 meV in the second, and that gain is counted. One that runs out of steps may have up to 50 meV left. The size correction (after Kumagai and Oba) uses a static permittivity of 7.3 to 8.2 by axis. Each of three sites of C had its own search through the charges. The numbers here are for the site C3, on which the defect costs least in r²SCAN, to within 0.05 eV, at a charge of 0.", "Aligned by the mean electrostatic potential, HSE06's valence-band top lies 0.44 eV below r²SCAN's, and its conduction-band bottom 0.12 eV above r²SCAN's, whose gap is 3.24 eV with the supercell's settings. Unless it is said below, a deep level stays put while those edges move, so its depth changes by that edge's shift.", "With r²SCAN, VASP also relaxed the states that are stable or nearly so in a larger supercell, of 315 atoms whose images lie 13.3 Å apart, and corrected them likewise. That changed their energies by 0.00 eV at +1 and +0.02 eV at 0. The results include those changes, while the structures and any other state's energy are the first cell's. Counting from the valence-band top, the first cell alone gave (+1/0) at 2.14 eV.", "At a charge of 0, with one unpaired electron and 49% of the atoms' spin on one B, it has 1 C at 1.87 Å and 6 B at 1.90 to 2.24 Å, where C had 4 B at 1.43 to 1.61 Å, and lies 1.6 Å off the site, and one B atom has moved 1.7 Å towards the defect's site. At a charge of +1, it has 1 C at 1.88 Å and 8 B at 1.96 to 2.22 Å, where C had 4 B at 1.43 to 1.61 Å, and lies 1.7 Å off the site, and one B atom has moved 1.7 Å towards the defect's site.", "The levels on the other sites are only for information, and are from r²SCAN's energies in the first supercell, counted from HSE06's valence-band top. On C1 it costs 1.13 eV more in mid-gap, and has (+2/+1) at 0.18 eV; (+1/0) at 0.41 eV; (0/−1) at 1.23 eV. On C2 it costs 0.82 eV more in mid-gap, and has (+1/0) at 3.26 eV; (0/−1) at 3.49 eV.", "These numbers aren't settled, and are only for information. With the Fermi level at the valence-band top, the formation energy came out at 2.60 eV at a charge of +3 and 1.02 eV at +2.", "With the Fermi level at the valence-band top, the formation energy is 7.97 eV at a charge of −1. By these runs that charge is never stable, and in a larger cell the defect may not keep it."]}, "run_times": {"this_property": ["Our DFT code, r²SCAN single point (15 atoms, 80 k-points): 5 s on 4 vCPUs (AMD EPYC).", "Our DFT code, HSE06 single point with band energies (15 atoms, 60 k-points, bands at 4 k-points): 23 s on 16 vCPUs (AMD EPYC).", "Our DFT code, r²SCAN single point with band energies (15 atoms, 180 k-points, bands at 4 k-points): 7 s on 4 vCPUs (AMD EPYC).", "Our DFT code, r²SCAN DFPT Γ-point phonons, permittivity and Born charges with their ground state (15 atoms, 80 k-points, 80-point k-mesh for the density and further k-points of its own for the field's response): 17 s on 16 vCPUs (AMD EPYC).", "pydefect, finite-size charge corrections, 81 runs: 2 to 3 s each on 4 vCPUs, summing to 3.3 min.", "Its runs, timed or not, include those on the perfect crystal, and any on an element, but not those behind its hull of competing phases."]}}